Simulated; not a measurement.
{"formula": "MnAu3Zn2", "space_group": "P4/mmm", "property": "magnetic ground state among collinear orders", "method": {"name": "r²SCAN", "program": "dft", "known_error": "On metals of V to Ni other than oxides and halides in our tests, it told rightly whether a magnet has a net moment or is an antiferromagnet in 82 of 96, made strong magnets' net moments 14% too large on average, and gave moments to 13 of 22 that have no magnetic order. Its competing phases and elements may have used any of our builds. Put on one zero, their energies agreed within 0.13 meV per atom in nine of ten, but about one magnetic run in fifty ended in another state."}, "notes": ["The moments are spins alone, and a site's is that within a sphere whose radius is about 0.4 of its atom's shortest bond.", "A label such as Au2 counts that element's sites, in the structure's order.", "The values with spin–orbit coupling rest on a further run, with no atom moved and the spins started along c. All the others leave it out.", "Moments that are too large can reverse the polarisation's sign, as they do in iron.", "In our tests r²SCAN made most magnetic metals' net moments too large, a few by over half. A weak moment can be several times too large, and even a large one may not be real."], "caution": "Some of these results are doubtful; see the notes after them.", "structure": {"cell": {"a": 3.181, "c": 9.45}, "sites": [["Mn", "1a", 0, 0, 0], ["Au", "1d", 0.5, 0.5, 0.5], ["Au", "2h", 0.5, 0.5, 0.1733], ["Zn", "2g", 0, 0, 0.3347]], "relaxed_in": "r²SCAN", "starting_structure": "a calculated one from the Alexandria database"}, "values": {"magnetic_order": "ferromagnetic", "kind_of_order_is_decided_in_this_method": true, "net_moment_μB_per_formula_unit": 4.36, "magnetisation_T": 0.53, "site_moments_μB": {"Mn": 4.21, "Au2": 0.04}, "spin_polarisation_at_fermi_level_percent": -15, "with_spin_orbit": {"sizes_of_spin_moments_μB": {"Mn": 4.17}, "net_spin_moment_μB_per_formula_unit": 4.24}, "without_it_on_the_same_k_points": {"sizes_of_spin_moments_μB": {"Mn": 4.18}, "net_spin_moment_μB_per_formula_unit": 4.25}, "list_of_orders": [{"order": "parallel spins", "energy_meV_per_magnetic_atom": 0}, {"order": "spins opposed in none of the Mn–Mn pairs at 3.12 Å, none at 4.42 Å and all at 9.79 Å", "energy_meV_per_magnetic_atom": 0.2}, {"order": "spins opposed in 1/4 of the Mn–Mn pairs at 3.12 Å, half at 4.42 Å and none at 9.79 Å", "energy_meV_per_magnetic_atom": 22}, {"order": "spins opposed in half of the Mn–Mn pairs at 3.12 Å, all at 4.42 Å and all at 9.79 Å", "energy_meV_per_magnetic_atom": 37}, {"order": "spins opposed in all of the Mn–Mn pairs at 3.12 Å, none at 4.42 Å and all at 9.79 Å", "energy_meV_per_magnetic_atom": 38}]}, "ground_state": {"method": "r²SCAN", "program": "dft", "energy_above_hull_meV_per_atom": 10}, "notes_on_the_results": {"notes": ["By their coarse meshes of k-points, the list's energies can be several meV off.", "The polarisation is averaged over about 0.1 eV, and is negative since it favours the minority spin.", "This is the lowest state found from eight collinear starts. The list's distances and energies, per Mn, are from rougher runs with fewer k-points, on the structure to which parallel spins first relaxed. With the two compared states relaxed and with the full k-points, the best other state lies 11.1 meV per Mn higher. The list leaves out further states, from +43 up."]}}